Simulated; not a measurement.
{"formula": "TiWCrMn", "space_group": "F-43m", "property": "Bader charges", "method": {"name": "r²SCAN, with Bader's analysis of the density", "program": "our DFT code", "known_error": "In our tests on over 100 crystals, our DFT code's and VASP's mean charges of an element differed by 0.01 e in the median, and by about 0.3 e at most, in perchlorates, where our DFT code's match a calculation with all the electrons."}, "notes": ["A Bader charge is not an oxidation state: in a salt it's usually smaller, and in an alloy it also counts how the atoms share the space.", "Our own script averages the atoms' charges, and gives any maximum of the density on a bond between two like atoms of a non-metal or metalloid to those atoms.", "Electrons between the atoms, as in an electride, count as an atom's unless the density has a maximum there.", "The values leave out spin–orbit coupling.", "The remaining notes are on the crystal's structure and ground state.", "r²SCAN puts the magnetic metals Cr, Fe and Co too low in energy beside many of their compounds, so one that has been made can seem unstable, most of all where that element is among its competing phases.", "r²SCAN can give a metal moments that are too large, or that the real one lacks, and can choose the wrong order."], "structure": {"cell": {"a": 5.983}, "sites": [["Ti", "4a", 0, 0, 0], ["W", "4b", 0.5, 0.5, 0.5], ["Cr", "4c", 0.25, 0.25, 0.25], ["Mn", "4d", 0.75, 0.75, 0.75]], "relaxed_in": "r²SCAN", "starting_structure": "a calculated one from the Alexandria database"}, "values": {"mean_charges_e": {"Ti": 1.26, "W": -0.62, "Cr": -0.08, "Mn": -0.56}, "mean_basin_volumes_Å3": {"Ti": 9.3, "W": 18.4, "Cr": 12.3, "Mn": 13.4}}, "ground_state": {"method": "r²SCAN", "program": "our DFT code", "energy_above_hull_meV_per_atom": 97, "magnetic_order": "ferromagnetic"}, "run_times": {"this_property": ["Our DFT code, r²SCAN single point with Bader charges (4 atoms, 16×16×16 k-mesh, spin-polarised): 54 s on 4 vCPUs (AMD EPYC)."]}}